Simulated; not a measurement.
{"property": "core-level binding energies and their shifts (XPS)", "surface": "bare amorphous HfO₂", "species": "AcOH (acetic acid), after a reaction on the surface. It is split into C2H3O2 (bonded to the surface's Hf) and H (bonded to the surface's O). Within the adsorbate 1 O–H bond opened.", "structure_from": "r²SCAN+rVV10 in our DFT code relaxed it, after a search with a learned potential. That search was for the whole adsorbate and met this product on the way, so other products may lie lower, and the barrier to it wasn't calculated. In that functional it lies at -2.67 eV from the clean slab and the free adsorbate.", "series": ["Core levels of the products of the adsorption of AcOH on bare HfO₂, changing its form and face", "Core levels of the products of the adsorption of AcOH on amorphous HfO₂, changing how the surface is ended"], "slab": "The slab was cut from a glass that the learned potential PET-MAD-S 1.6 quenched from the melt, and that r²SCAN+rVV10 relaxed to zero stress. Its lower part is held, and carries three split water molecules. That potential placed the water, and annealed the slab, and r²SCAN+rVV10 then chose among several forms. Here its cell has 61 O, 28 Hf, 10 H and 2 C in all, on 1.19 nm², which makes 0.84 of the added species per nm². This is one patch of 1.2 nm² of one glass, whose sites differ from each other and from other patches'.", "definition": "A binding energy is the energy that takes one electron out of that atom's core shell, with the other electrons relaxed and the nuclei held, as in the main line of an X-ray photoelectron spectrum (XPS). It counts from the clean face's vacuum level, with the substrate's own lines held where they are on the clean face, as spectra are aligned in practice. A measured spectrum counts from the sample's Fermi level, and so lies several eV lower, so it's the distances between the lines here, the substrate's included, that compare with one. A shift is this line less the other, so that a positive one is a higher binding energy. Its initial-state part is the change in the depth of the shell's Kohn–Sham level without a hole, and its final-state part is the rest, which is negative where the hole is better screened. Satellites, multiplets and vibrations are left out.", "method": "Plane-wave PAW DFT in VASP 6.6.1, in r²SCAN, HSE06 and PBEsol, all on that one structure, with a cutoff of 450 eV, real-space projectors, Gaussian smearing of 0.05 eV, the Γ point, and the Coulomb kernel cut off across the vacuum. The PAW files are O, Hf_sv_GW, H and C. Each energy is the difference of two self-consistent total energies, with and without the hole (ΔSCF). The hole is spherical and has no spin, and the rest of the core is frozen. The runs have no spin. The electron leaves the slab. Our own classical correction turns the thin slab, with a hole in every cell, into a thick solid with one hole. It treats the hole as a charge in a layered dielectric (after Komsa and Pasquarello, Phys. Rev. Lett. 110, 095505, 2013), whose permittivity is the slab's own answer to a field in r²SCAN. With a hole the bands' fillings are held, with few or no empty bands, so VASP's warnings of too few bands and of their order are expected. The energy is minimised until a step gains under 3 meV, or for at most 16 steps (twice, if those still gain over 30), in PBEsol from the ground state's orbitals, and then in each other functional from the last one's. That aims at the state which grows out of the ground state, though where the hole pulls an empty level down, electrons can drift into it. Charges are Bader's, from critic2, and count the hole's own. They're only a rough guide to a shift, since a hole makes its atom's basin swell, and the border between two atoms of one element moves easily. So a species' gain of Bader electrons overstates what the hole draws from the slab, most of all where its atom is bonded to the surface. A bond here is a distance within about 0.4 Å of the sum of two covalent radii.", "scale": "The calculation gives only differences, so each functional is made to match one measured line of each element, which no shift depends on: O 1s at 539.9 eV in H2O gas (as given by Ozaki et al., 2016); C 1s at 290.84 eV in CH4 gas (as given by Wang and Chong, 2025); Hf 4f7/2 at 14.2 eV from the Fermi level in hafnium (as given by the X-Ray Data Booklet), with HSE06 made to match r²SCAN on HfCl4 gas instead. ", "known_errors": "Our lab check was on OH, water and small molecules on oxides, half of them on TiO₂. r²SCAN missed 14 measured shifts between two lines of one element in one sample by 0.30 eV on average, or 11% of their mean size (HSE06 by 0.31 eV and PBEsol by 0.29 eV), and by 1.1 at most, and had the right sign in 14 of the 14 of 0.2 eV or more. It missed 4 distances between lines of unlike elements by 0.34 eV on average, or 0.16% (HSE06 by 0.26 eV and PBEsol by 0.53 eV), and by 0.5 at most. That met our own marks. It had no case like this one, with such a species on this sort of substrate, so these values' errors may be larger. A transition metal's own line in a compound is less sure: r²SCAN missed 6 measured shifts of Ti, Cr, Fe and Co between gases by 0.45 eV on average, or 18% (HSE06 by 0.30 eV). The scale of Hf is set in a metallic crystal, and carries over to other materials less well. On such scales r²SCAN's binding energies of gases were off from measurements by -0.1 to +0.1 eV for Sn, -1.2 to -0.3 eV for Ti, -1.1 to -0.3 eV for Cr, +0.3 to +0.4 eV for Fe and +0.2 to +0.9 eV for Co (at most 0.3%), and no other element was tested. A distance between such a line and another element's has that error too, and shifts between like compounds should be surer. On the molecules by which we chose the PAW files, r²SCAN's shifts differed on average from those of all-electron PySCF, whose whole core relaxes, by 0.03 eV for O (2%; 8 molecules; 0.05 eV in the final-state part alone), 0.05 eV for C (1%; 10 molecules; 0.03 eV in the final-state part alone) and 0.04 eV for Hf (2%; 3 molecules; 0.25 eV in the final-state part alone). In tests on a few insulators and semiconductors, a line moved by 0.03 eV on average and 0.16 at most with the holes twice as far apart, at the same coverage (21 holes, in PBEsol); by 0.03 eV on average and 0.10 at most with a thicker slab (9 holes, in PBEsol); by 0.01 eV on average and 0.08 at most with a finer k-mesh (15 holes, in PBEsol); by 0.03 eV on average and 0.13 at most with a cutoff of 600 eV and exact projectors (9 holes, in r²SCAN). Between our thin slabs of one compound, the distance of the substrate's own lines from each other varies by up to about 0.4 eV (0.7 in SrTiO₃). No shift of a surface species from a free molecule was checked against measurements, and such a one also has the error of the face's vacuum level. The lines are for this coverage, and include the field of the species in the other cells. In three PBEsol tests outside metals, a quarter of the coverage moved a line by 0.14 to 0.37 eV, or 14 to 27% of the species' change to the vacuum level. A line also depends on its structure: bonds 0.02 Å shorter moved one molecule's Hf 4f by 0.22 eV.", "substrate": {"about": "Its own lines are of a hole on one atom near the clean slab's middle, which is only 5 Å under its outermost atoms, moved by their initial-state shifts to the mean of that element's atoms there.", "binding_energy_eV": {"Hf 4f7/2": {"r²SCAN": 21.77, "HSE06": 21.77, "PBEsol": 21.44}, "O 1s": {"r²SCAN": 535.61, "HSE06": 535.62, "PBEsol": 535.77}}, "standard_deviation_of_those_atoms'_levels_in_r²SCAN_eV": {"Hf": 0.26, "O": 0.36}, "electronic_permittivity_in_the_slab's_middle_in_r²SCAN": 4.4, "change_of_the_vacuum_level_from_the_clean_face's_in_r²SCAN_eV": -0.22}, "lines": [{"line": "O 1s", "atom": "O1", "which_is": "O in C2H3O2, bonded to C, and to Hf of the surface", "atoms_like_it_with_itself": 1, "bond_lengths_ang": {"C": [1.31], "surface Hf": [2.01]}, "height_over_the_clean_face's_outermost_heavy_atom_ang": 0.2, "binding_energy_eV": {"r²SCAN": 537.11, "HSE06": 537.08, "PBEsol": 537.18}, "shifts": [{"from": "the substrate's own line", "eV": {"r²SCAN": 1.5, "HSE06": 1.46, "PBEsol": 1.4}, "initial-state_part_in_r²SCAN_eV": 0.55, "final-state_part_in_r²SCAN_eV": 0.95}, {"from": "free AcOH's O bonded to C", "eV": {"r²SCAN": -1.08, "HSE06": -1.11, "PBEsol": -1.08}, "initial-state_part_in_r²SCAN_eV": 0.86, "final-state_part_in_r²SCAN_eV": -1.94}], "in_r²SCAN": {"bader_charge_without_and_with_the_hole_e": [-1.26, -0.73], "species'_gain_of_bader_electrons_with_the_hole": 0.22, "correction_for_the_hole's_images_already_included_eV": 2.75}}, {"line": "C 1s", "atom": "C2", "which_is": "C in C2H3O2, bonded to 2 O and C", "atoms_like_it_with_itself": 1, "bond_lengths_ang": {"O": [1.22, 1.31], "C": [1.5]}, "height_over_the_clean_face's_outermost_heavy_atom_ang": 1.3, "doubt": "Its energy was slow to settle, probably as electrons drifted into a level that the hole pulls down. So every functional's value may include some or all of that transfer, and a measured line may be split, or lie higher. ", "binding_energy_eV": {"r²SCAN": 293.93, "HSE06": 294.19, "PBEsol": 293.82}, "shifts": [{"from": "free AcOH's C bonded to 2 O and C", "eV": {"r²SCAN": -1.33, "HSE06": -1.29, "PBEsol": -1.35}, "initial-state_part_in_r²SCAN_eV": 0.31, "final-state_part_in_r²SCAN_eV": -1.64}], "in_r²SCAN": {"bader_charge_without_and_with_the_hole_e": [1.64, 0.5], "species'_gain_of_bader_electrons_with_the_hole": 0.22, "correction_for_the_hole's_images_already_included_eV": 2.86}}, {"line": "O 1s", "atom": "O3", "which_is": "O in C2H3O2, bonded to C", "atoms_like_it_with_itself": 1, "bond_lengths_ang": {"C": [1.22]}, "hydrogen_bonds": ["accepted from O, 1.63 Å from the H"], "height_over_the_clean_face's_outermost_heavy_atom_ang": 1.5, "binding_energy_eV": {"r²SCAN": 536.95, "HSE06": 536.93, "PBEsol": 537.04}, "shifts": [{"from": "the substrate's own line", "eV": {"r²SCAN": 1.35, "HSE06": 1.31, "PBEsol": 1.27}, "initial-state_part_in_r²SCAN_eV": 0.03, "final-state_part_in_r²SCAN_eV": 1.32}, {"from": "free AcOH's O bonded to C", "eV": {"r²SCAN": -1.23, "HSE06": -1.26, "PBEsol": -1.22}, "initial-state_part_in_r²SCAN_eV": 0.33, "final-state_part_in_r²SCAN_eV": -1.56}], "in_r²SCAN": {"bader_charge_without_and_with_the_hole_e": [-1.21, -0.68], "species'_gain_of_bader_electrons_with_the_hole": 0.18, "correction_for_the_hole's_images_already_included_eV": 2.88}}, {"line": "C 1s", "atom": "C4", "which_is": "C in C2H3O2, bonded to 3 H and C", "atoms_like_it_with_itself": 1, "bond_lengths_ang": {"H": [1.09, 1.09, 1.09], "C": [1.5]}, "height_over_the_clean_face's_outermost_heavy_atom_ang": 2.4, "binding_energy_eV": {"r²SCAN": 290.55, "HSE06": 290.59, "PBEsol": 290.53}, "shifts": [{"from": "free AcOH's C bonded to 3 H and C", "eV": {"r²SCAN": -1.03, "HSE06": -1.02, "PBEsol": -1.03}, "initial-state_part_in_r²SCAN_eV": 0.06, "final-state_part_in_r²SCAN_eV": -1.09}], "in_r²SCAN": {"bader_charge_without_and_with_the_hole_e": [0.06, -1.1], "species'_gain_of_bader_electrons_with_the_hole": 0.12, "correction_for_the_hole's_images_already_included_eV": 3.08}}, {"line": "Hf 4f7/2", "atom": "Hf5", "which_is": "surface Hf bonded to 5 O, and to O of the species", "atoms_like_it_with_itself": 1, "bond_lengths_ang": {"O": [2.05, 2.05, 2.16, 2.2, 2.21], "species O": [2.01]}, "height_over_the_clean_face's_outermost_heavy_atom_ang": -1.7, "binding_energy_eV": {"r²SCAN": 22.02, "HSE06": 22.04, "PBEsol": 21.67}, "shifts": [{"from": "the substrate's own line", "eV": {"r²SCAN": 0.25, "HSE06": 0.27, "PBEsol": 0.23}, "initial-state_part_in_r²SCAN_eV": 0.16, "final-state_part_in_r²SCAN_eV": 0.09}], "in_r²SCAN": {"bader_charge_without_and_with_the_hole_e": [2.66, 2.79], "correction_for_the_hole's_images_already_included_eV": 2.44}}, {"line": "O 1s", "atom": "O6", "which_is": "surface O bonded to H and 2 Hf", "atoms_like_it_with_itself": 1, "bond_lengths_ang": {"H": [1.0], "Hf": [2.14, 2.14]}, "hydrogen_bonds": ["donated to O, 1.63 Å from the H"], "height_over_the_clean_face's_outermost_heavy_atom_ang": -0.5, "binding_energy_eV": {"r²SCAN": 536.4, "HSE06": 536.39, "PBEsol": 536.45}, "shifts": [{"from": "the substrate's own line", "eV": {"r²SCAN": 0.8, "HSE06": 0.77, "PBEsol": 0.68}, "initial-state_part_in_r²SCAN_eV": 0.01, "final-state_part_in_r²SCAN_eV": 0.79}], "in_r²SCAN": {"bader_charge_without_and_with_the_hole_e": [-1.36, -0.81], "correction_for_the_hole's_images_already_included_eV": 2.54}}], "agreement_of_the_functionals": {"shifts_whose_sign_they_agree_on": 8, "shifts_whose_sign_they_disagree_on": 0, "their_mean_span": "0.06 eV, or 6% of the shifts' mean size"}, "clean_face's_top_atoms'_binding_energies_in_r²SCAN_eV": ["O bonded to 3 Hf, 2.7 Å deep: 535.61", "Hf bonded to 5 O, 0.8 Å deep: 21.31", "Hf bonded to 5 O, 1.9 Å deep: 21.94", "O bonded to 2 Hf, 0.5 Å deep: 534.55", "O bonded to 2 Hf, 0.4 Å deep: 535.39", "Hf bonded to 6 O, 1.3 Å deep: 21.36", "Hf bonded to 6 O, 2.1 Å deep: 22.14", "Hf bonded to 7 O, 2.2 Å deep: 22.02", "O bonded to 4 Hf, 2.2 Å deep: 536.06"], "structure": {"about": "In Å, with z along the outward normal. The atoms with lines are numbered, and the rest of the species and the slab's nearest atoms follow.", "cell_ang": [[11.045, 0.0, 0.0], [-0.301, 10.819, 0.0], [0.0, 0.0, 25.0]], "atoms": ["O1 0.00 0.00 0.00", "C2 -0.30 0.63 1.11", "O3 -0.10 1.82 1.29", "C4 -0.88 -0.25 2.18", "Hf5 -0.60 -0.31 -1.89", "O6 0.48 3.46 -0.67", "H -1.07 0.32 3.09", "H -0.20 -1.08 2.38", "H -1.81 -0.68 1.81", "H 0.25 2.89 0.11", "O 0.39 1.02 -3.09", "O 0.74 -1.85 -2.09", "Hf -0.39 2.99 -2.58", "Hf 2.00 4.89 -1.12", "O -1.67 1.53 -1.53", "O -2.19 -0.26 -3.40", "O -1.75 -2.16 -1.51", "O 1.46 3.97 -2.83", "O -1.12 -5.85 -2.24", "O 3.67 3.93 -0.68", "Hf -3.34 -1.95 -2.75", "O 1.52 6.62 -0.24", "Hf -3.46 1.45 -2.55", "Hf -0.75 -3.81 -2.34", "O -0.65 -2.99 -4.20", "O -4.15 -0.32 -1.69"]}, "run_times": ["the ground state of a slab in VASP, in PBEsol and then r²SCAN and then HSE06, with its answer to a field (101 atoms): 2,035 s on 16 vCPUs (AMD EPYC).", "a core hole of a slab in VASP, in PBEsol and then r²SCAN and then HSE06, 6 runs (101 atoms): 1,059 to 1,614 s each on 16 vCPUs (AMD EPYC, Intel Xeon)."]}